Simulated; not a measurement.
{"formula": "CaMg3SiN4", "space_group": "I4_1/a", "property": "effective masses", "method": {"name": "r²SCAN without spin–orbit coupling or phonons, as the bare bands' conductivity masses, averaged over each edge's carriers at 300 K", "program": "The DFT code and BoltzTraP2 26.3.1", "known_error": "We have no test on bands as narrow as its holes', whose masses depend strongly on the functional, and whose real carriers often hop as small polarons, while in our tests the electrons' masses of 12 semiconductors were 8% off HSE06's."}, "notes": ["A carrier's mass is the harmonic mean over directions.", "The distance to the next band is the least at one k-point, among the states within 0.1 eV of the edge.", "Coordinates of k are in the reciprocal axes of the conventional cell.", "The remaining notes are on the crystal's structure and ground state.", "The gap in r²SCAN is typically 20 to 30% too narrow, by our tests."], "structure": {"origin_choice": 2, "cell": {"a": 11.376, "c": 13.413}, "sites": [["Ca", "16f", 0.2255, 0.0148, 0.4037], ["Mg", "16f", 0.0067, 0.3841, 0.3221], ["Mg", "16f", 0.0155, 0.0886, 0.0605], ["Mg", "16f", 0.0294, 0.094, 0.5612], ["Si", "16f", 0.0399, 0.0693, 0.8032], ["N", "16f", 0.0398, 0.3992, 0.9137], ["N", "16f", 0.0539, 0.4289, 0.699], ["N", "16f", 0.0877, 0.4226, 0.1843], ["N", "16f", 0.0992, 0.42, 0.4537]], "relaxed_in": "r²SCAN", "starting_structure": "a measured one from the Crystallography Open Database"}, "values": {"electron_mass_mₑ": 0.37, "electron_masses_by_direction_mₑ": {"in the ab plane": 0.37, "along c": 0.39}, "electron_density_of_states_mass_mₑ": 0.36, "effective_density_of_conduction_states_at_300_K_per_cm3": 5.5e+18, "conduction_bottom_at": "Γ", "distance_to_the_next_conduction_band_eV": 0.54, "hole_mass_mₑ": 3.8, "hole_masses_by_direction_mₑ": {"in the ab plane": 3.3, "along c": 5.5}, "hole_density_of_states_mass_mₑ": 7.9, "effective_density_of_valence_states_at_300_K_per_cm3": 5.6e+20, "valence_top_at": "near k = (0.75, 0.17, 0.08)", "distance_to_the_next_valence_band_eV": 0.0}, "ground_state": {"method": "r²SCAN", "program": "dft", "energy_above_hull_meV_per_atom": 0, "magnetic_order": "none"}, "run_times": {"this_property": ["r²SCAN single point with band energies, 7 runs (72 atoms, 16 k-points): from 12 s (bands at 1 k-point) to 5.5 min (bands at 320 k-points) on 16 vCPUs (AMD EPYC), summing to 16 min.", "BoltzTraP2, band interpolation and Boltzmann transport (72 atoms, 13 bands, 423 irreducible k-points): 8 s on 4 vCPUs (AMD EPYC).", "Together these used 4.3 vCPU-hours."]}}